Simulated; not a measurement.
{"step": "HCHO* → CH2* + O*", "covered_by": "(Cp)*, 3 in the cell, or 1.9 a nm²", "abbreviations": {"Cp": "cyclopentadienyl, C5H5"}, "face": "Rh(111)", "about": "Part of a network of reactions for the thermal atomic layer deposition of Rh on itself. The slab was cut from the crystal at rev-vdW-DF2's lattice (a = 3.811 Å), and is 6.6 Å thick, with its lowest 50% of atoms held. In rev-vdW-DF2's tests of this slab with Cl, CO and an adatom, a finer k-mesh than the energies' moved an energy of adsorption by up to 0.01 eV (0.6%), a wider cell (where the site was the same) by 0.04 eV (2.1%), and more held layers by 0.06 eV (3.0%), where the percentages are of those energies' mean size. The clean slab has no moment in rev-vdW-DF2, but r²SCAN+rVV10 has a magnetic state that is 3 meV an atom lower, which isn't used.", "method": "Plane-wave PAW DFT in our DFT code. rev-vdW-DF2 made the structures and vibrations, from starts that learned potentials proposed, and r²SCAN+rVV10, optB88-vdW and RPBE are single points on those structures. optB88-vdW is close kin to rev-vdW-DF2, so their agreement shows little. RPBE has no dispersion, so it binds large fragments too weakly, to the slab and to each other. A star marks what is adsorbed. Energies are electronic, with no zero-point energy unless they say so. PET-MAD ran with D3 dispersion. The slab is Rh100, with its lowest 50 atoms held, in a cell of 1.57 nm² by 22.5 Å, with a dipole correction. Its k-mesh is 2×2 shifted for structures and 3×3 for energies, which are extrapolated from a Gaussian smearing of 0.2 eV. Each energy had a search for lower electronic states. rev-vdW-DF2's also tested for a magnet, and the other methods have spin only where it found one. In a bond or a structure the slab's atoms are marked (s) and the layer's (l), and z is from the slab's highest atom under the layer alone. Atoms count as bonded within 1.22 times the sum of their covalent radii plus 0.1 Å, and hollows of different stacking aren't told apart. Wavenumbers are with the slab held still, so by the reduced mass the stretch of a bond to one of its atoms is too low, by up to about half where that atom is much the lighter. The layer is held still too, so the stretch of a heavy atom's bond to one of its light atoms can be several times too low. The layer's copies are spectators, and whatever the equation names is added to them. Every structure has that same count, which stay whole on the slab but are arranged anew, and its energy is taken against the layer alone, as its own search arranged it, which needn't be the lowest way. What is added can squeeze the spectators into the rest of a small cell, which can cost more than on a wide face at this coverage. Only a metal atom that is added, bare or in a complex, may bond to spectators, and not if one of its ligands is their like. Any other bond to one counts as another species, and so as another step. Whether such a layer would form, or last at a process's temperature, isn't tested here. Each reactant and product is at its lowest found, in a cell of its own with the whole layer.", "the_layer_alone_in_rev-vdW-DF2": {"copies_by_their_bonds": {"C to 1 Rh (×5)": 3}}, "search": "The learned potential PET-MAD began 18 scans and 40 guesses with the bonds half made, tried tops in 112 further arrangements of the spectators, and refined the lowest. DFT tried 3 of its lowest paths, and a lower one may exist. Moves between sites, of the spectators too, are taken to be faster than the step.", "known_errors": ["Against 15 barriers of small molecules on Ru, Rh, Ir and NiAl, derived from measurements (three are those of functionals that match molecular beams, one of them RPBE), the mean absolute error was 0.41 eV (46% of the mean size) in rev-vdW-DF2, 0.50 (55%) in r²SCAN+rVV10, 0.35 (39%) in optB88-vdW and 0.16 (18%) in RPBE. On average rev-vdW-DF2 put the 7 from the gas 0.56 eV (77%) too low, the 5 splittings on the surface 0.29 eV (31%) too low and the 3 recombinations 0.28 eV (22%) too high. In rev-vdW-DF2, 29 differences between them of over 0.2 eV (0.87 on average) were 58% off, and 86% had the right sign. So rev-vdW-DF2 missed our pass mark (0.2 eV and 25%, with differences under 50% off and 85% right in sign). RPBE met it. Trends between faces are barely tested. No measured case had a halogen, a precursor or a large ligand, or was on Mo or a silicide.", "That check is of clean faces. Among spectators only two values were checked, water's binding among O on Ru and CO's barrier to burning among O on Rh (with 0.44 of a layer, against the measured 0.5), and the mean absolute error was 0.18 eV (20% of the mean size) in rev-vdW-DF2, 0.33 (37%) in r²SCAN+rVV10, 0.18 (21%) in optB88-vdW and 0.27 (30%) in RPBE. These are too few for a pass.", "A lower arrangement may exist. A fragment that is no step's reactant has seldom had such a start.", "Of 161 random states and tops on covered faces, a search twice as long from another seed found one lower by over 0.1 eV for 29 (18%), by 1.12 eV at most, and only a higher one for 25. It found one for 1 of the 2 that had none.", "In 14 random cases with no spin in the narrower cells, VASP's r²SCAN+rVV10 gave the saddles' heights over their two ends within 0.008 eV of this program's on average (1.0% of their mean size), and 0.04 eV at worst."], "outcome": "The top is a saddle that was converged on DFT's forces, with a negative curvature along its mode. DFT relaxations from its two sides gave the structures before and after it. Those could stop at 0.05 eV/Å, so either may be a shelf and no true minimum.", "top_above_the_reactants_eV": {"covered": {"rev-vdW-DF2": 1.1, "r²SCAN+rVV10": 1.14, "optB88-vdW": 1.08, "RPBE": 1.11, "range": "0.06 eV, 5% of their mean size (0.06 eV without RPBE)"}, "clean": {"rev-vdW-DF2": 1.1, "r²SCAN+rVV10": 1.14, "optB88-vdW": 1.08, "RPBE": 1.13}}, "top_above_the_free_molecule_eV": {"covered": {"rev-vdW-DF2": -0.03, "r²SCAN+rVV10": -0.25, "optB88-vdW": -0.06, "RPBE": 0.85, "range": "1.10 eV, 370% of their mean size (0.22 eV without RPBE)", "signs": "differ, but only by RPBE's"}, "clean": {"rev-vdW-DF2": -0.03, "r²SCAN+rVV10": -0.25, "optB88-vdW": -0.03, "RPBE": 0.78}}, "top_above_the_products_eV": {"covered": {"rev-vdW-DF2": 1.35, "r²SCAN+rVV10": 1.49, "optB88-vdW": 1.24, "RPBE": 1.25, "range": "0.25 eV, 19% of their mean size (0.25 eV without RPBE)"}, "clean": {"rev-vdW-DF2": 1.43, "r²SCAN+rVV10": 1.58, "optB88-vdW": 1.32, "RPBE": 1.35}}, "reaction_energy_eV": {"covered": {"rev-vdW-DF2": -0.25, "r²SCAN+rVV10": -0.35, "optB88-vdW": -0.16, "RPBE": -0.14, "range": "0.21 eV, 93% of their mean size (0.19 eV without RPBE)", "signs": "agree"}, "clean": {"rev-vdW-DF2": -0.33, "r²SCAN+rVV10": -0.43, "optB88-vdW": -0.24, "RPBE": -0.23}}, "rise_of_the_top_from_the_clean_face_eV": {"rev-vdW-DF2": 0.0, "r²SCAN+rVV10": 0.01, "optB88-vdW": -0.03, "RPBE": 0.07, "range": "0.10 eV, of values near zero (0.04 eV without RPBE)", "signs": "too near zero to tell"}, "rates": {"about": "By transition-state theory, at kT/h over the highest in free energy of the top and the two sides, with no tunnelling, diffusion or count of equivalent paths. Where two fragments meet, a constant is per site, and is to be multiplied by both coverages. The adsorbate's atoms vibrate harmonically on a rigid slab, with imaginary modes and those under 50 cm⁻¹ raised to that, which understates the entropy of what is loosely bound. They leave out the layer's own vibrations and the entropy of its arrangements.", "°C": [200, 300, 400], "forward": {"rev-vdW-DF2_zero_point_change_to_the_top_eV": -0.08, "rev-vdW-DF2_prefactor_over_the_top_at_300_°C_per_s": "9.9e+12", "log10_rate_constant_per_s": {"rev-vdW-DF2": [2.1, 4.0, 5.4], "r²SCAN+rVV10": [1.6, 3.7, 5.1], "optB88-vdW": [2.3, 4.2, 5.6], "RPBE": [1.9, 3.9, 5.3], "range": [0.7, 0.5, 0.5], "range_without_RPBE": [0.7, 0.5, 0.5]}}, "backward": {"rev-vdW-DF2_zero_point_change_to_the_top_eV": 0.05, "rev-vdW-DF2_prefactor_over_the_top_at_300_°C_per_s": "1.2e+13", "log10_rate_constant_per_s": {"rev-vdW-DF2": [-1.9, 0.8, 2.6], "r²SCAN+rVV10": [-3.3, -0.4, 1.6], "optB88-vdW": [-0.7, 1.8, 3.5], "RPBE": [-0.8, 1.7, 3.4], "range": [2.6, 2.2, 1.9], "range_without_RPBE": [2.6, 2.2, 1.9]}}, "from_the_gas": {"about": "Of an ideal gas that is trapped at every collision, and then either leaves or takes this step, on 15 sites a nm². It assumes a free way to where the path begins, which may be a ready hole in the layer, so the real chance may be orders of magnitude lower.", "collisions_per_site_and_s_at_10_Pa": [15000.0, 13000.0, 12000.0], "log10_chance_per_collision_if_the_way_in_is_free": {"rev-vdW-DF2": [-3.8, -3.8, -3.7], "r²SCAN+rVV10": [-1.6, -1.9, -2.1], "optB88-vdW": [-3.6, -3.6, -3.6], "RPBE": [-13.3, -11.6, -10.4], "range": [11.7, 9.7, 8.3], "range_without_RPBE": [2.2, 1.9, 1.6]}}}, "in_rev-vdW-DF2": {"apart": {"HCHO*": "C to 1 Rh; O to 2 Rh", "CH2*": "C to 3 Rh; H to 1 Rh", "O*": "O to 3 Rh"}, "along_the_path": {"before": {"eV_against_the_top_on_the_structures_mesh": -1.09, "parting_C1–O4_Å": 1.39, "bonded": "C to 1 Rh; O to 2 Rh"}, "top": {"eV_against_the_top_on_the_structures_mesh": 0.0, "parting_C1–O4_Å": 2.1, "bonded": "C to 1 Rh; O to 2 Rh"}, "after": {"eV_against_the_top_on_the_structures_mesh": -1.13, "parting_C1–O4_Å": 2.75, "bonded": "C to 3 Rh; H to 1 Rh; O to 3 Rh"}}, "at_the_top": {"bonds_to_the_slab_Å": {"C1–Rh(s)": [1.9], "O4–Rh(s)": [2.01, 2.02]}, "own_bonds_Å": {"C1–H2": 1.1, "C1–H3": 1.1}, "bader_charge_e": -0.76, "bader_charges_e": {"C1": -0.08, "H2": 0.04, "H3": 0.04, "O4": -0.77}, "work_function_eV": {"the_layer_alone": 4.02, "with_it": 3.98}, "wavenumbers_cm-1": "394i 144 174 318 467 561 594 658 897 1308 2950 3044", "to_the_nearest_spectators_Å": ["O4–H(l) 2.38", "C1–H(l) 3.06", "H3–H(l) 3.07"], "structure_Å": "C1 0.00 0.00 1.80; H2 -0.38 0.84 2.40; H3 0.56 -0.75 2.38; O4 1.75 1.05 1.30; Rh(s) -0.61 -0.32 0.03; Rh(s) 0.73 2.04 -0.13; Rh(s) 2.11 -0.30 -0.14; H(l) 2.10 3.12 2.42; H(l) -2.95 -0.50 2.48; H(l) 1.27 -3.73 2.36"}}, "notes": ["Some of the clean face's values are from a cell of another width."], "doubts": ["The barrier to getting through the layer from the gas has no estimate here, and may be what limits this step."], "run_times": ["a search for a fragment's layers with the learned potential PET-MAD (160 atoms): 1,438 s on 16 vCPUs (AMD EPYC).", "anneals by molecular dynamics, and relaxations with a learned potential, and not DFT (130 atoms): 100 s on one shared H100.", "relaxations with a learned potential, and not DFT (130 atoms): 1 s on one shared H100.", "rev-vdW-DF2 relaxation of a slab in our DFT code, 4 runs (130 atoms): 118 to 147 s each on 16 vCPUs (AMD EPYC).", "rev-vdW-DF2 single point on a slab in our DFT code, with a search for lower electronic states, 4 runs (130 to 134 atoms): 82 to 3,204 s each on 16 vCPUs (AMD EPYC, Intel Xeon).", "a search for a fragment's poses with the learned potential PET-MAD (104 atoms): 152 s on 16 vCPUs (Intel Xeon).", "a search for a step's saddles with the learned potential PET-MAD, 2 runs (104 to 134 atoms): 1,740 to 1,800 s each on 16 vCPUs (AMD EPYC).", "a search for a fragment's poses among spectators with the learned potential PET-MAD (134 atoms): 831 s on 16 vCPUs (Intel Xeon).", "rev-vdW-DF2 search for a saddle and its ends in our DFT code, with the learned potential PET-MAD choosing the steps (134 atoms): 4,737 s on 16 vCPUs (Intel Xeon).", "r²SCAN+rVV10 single point on a slab in our DFT code, with a search for lower electronic states, 2 runs (130 to 134 atoms): 442 to 651 s each on 16 vCPUs (AMD EPYC, Intel Xeon).", "optB88-vdW single point on a slab in our DFT code, with a search for lower electronic states, 2 runs (130 to 134 atoms): 112 to 140 s each on 16 vCPUs (AMD EPYC).", "RPBE single point on a slab in our DFT code, with a search for lower electronic states, 2 runs (130 to 134 atoms): 106 to 123 s each on 16 vCPUs (AMD EPYC, Intel Xeon).", "rev-vdW-DF2 force constants of an adsorbate by finite differences in our DFT code (134 atoms): 2,333 s on 16 vCPUs (Intel Xeon)."]}